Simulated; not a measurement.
{"formula": "LaCoAl4", "space_group": "Pmma", "property": "phonon spectrum", "method": {"name": "harmonic phonons by finite displacements in r²SCAN", "program": "The DFT code for the forces and phonopy 4.13 for the interpolation, with our own scripts for the force constants and sums", "known_error": "In our tests on crystals that r²SCAN makes metals without moments, the entropy at 298 K was typically 2% from the measured one and at worst 13% too low (13 crystals), the highest optical frequency at Γ, without any longitudinal shift, typically 4% and at worst 14% (14), and the zone's boundary wasn't tested."}, "notes": ["The force constants are from frozen waves at 10 distinct wavevectors, on a superlattice that is at least 15 Å across.", "The electrons are smeared by 0.15 eV, which weakens any anomaly that comes from the Fermi surface.", "The sums over the modes are given whether or not the crystal survives to each temperature, and leave out anharmonicity, thermal expansion and the electrons' part.", "The k-points can move a metal's low modes far: in our tests a denser mesh raised one by half in one metal, and made a large imaginary one real in another.", "An instability that the Fermi surface causes between the calculated wavevectors could be missed, as could a weak one to a uniform strain.", "The Debye temperature is that of a Debye spectrum with the same mean frequency, and can lie far from the usual one, which rests on the sound waves.", "The dispersion's lines are in the reciprocal axes of the conventional cell, and run from Γ up to the wave that doubles the primitive cell. A point with * is interpolated, which is least sure for the lowest branches, and can make a real mode imaginary.", "Wavevectors q are in the reciprocal axes of the conventional cell."], "values": {"has_imaginary_modes": false, "highest_frequency_cm-1": 454, "optical_frequencies_at_gamma_cm-1": [92, 97, 98, 109, 138, 141, 165, 171, 175, 197, 207, 207, 213, 231, 235, 238, 240, 255, 258, 259, 264, 266, 268, 277, 282, 298, 302, 304, 324, 354, 358, 434, 442], "frequencies_at_zone_boundary_cm-1": {"q = (0, 0, 1/2)": [60, 66, 86, 91, 95, 109, 116, 119, 130, 159, 178, 188, 199, 205, 210, 212, 221, 233, 237, 241, 244, 255, 258, 261, 272, 275, 277, 292, 297, 303, 304, 328, 355, 358, 433, 442], "q = (1/2, 0, 0)": [64, 64, 84, 84, 90, 90, 128, 128, 149, 149, 179, 179, 197, 197, 206, 206, 229, 229, 246, 246, 257, 257, 258, 258, 265, 265, 282, 282, 297, 297, 313, 313, 356, 356, 441, 441], "q = (1/2, 0, 1/2)": [74, 74, 99, 99, 103, 103, 136, 136, 137, 137, 178, 178, 202, 202, 209, 209, 226, 226, 237, 237, 253, 253, 258, 258, 267, 267, 287, 287, 302, 302, 316, 316, 356, 356, 439, 439], "q = (0, 1/2, 1/2)": [75, 92, 99, 102, 112, 113, 130, 144, 159, 189, 191, 194, 196, 206, 212, 224, 225, 225, 228, 237, 245, 254, 266, 272, 276, 278, 285, 287, 295, 299, 300, 335, 345, 354, 439, 452], "q = (1/2, 1/2, 1/2)": [84, 84, 103, 103, 107, 107, 153, 153, 174, 174, 190, 190, 206, 206, 209, 209, 213, 213, 226, 226, 257, 257, 265, 265, 279, 279, 283, 283, 308, 308, 324, 324, 348, 348, 443, 443], "q = (0, 1/2, 0)": [84, 87, 105, 116, 119, 122, 143, 144, 161, 185, 192, 194, 205, 206, 206, 207, 219, 221, 226, 238, 252, 257, 259, 266, 277, 279, 288, 289, 298, 298, 300, 333, 348, 353, 439, 454], "q = (1/2, 1/2, 0)": [85, 85, 114, 114, 116, 116, 146, 146, 171, 171, 195, 195, 206, 206, 207, 207, 219, 219, 224, 224, 258, 258, 260, 260, 282, 282, 287, 287, 307, 307, 323, 323, 350, 350, 442, 442]}, "dispersion_cm-1": {"(ζ, 0, 0)": {"ζ = 0": [0, 0, 0, 92, 97, 98, 109, 138, 141, 165, 171, 175, 197, 207, 207, 213, 231, 235, 239, 240, 255, 258, 259, 264, 266, 268, 277, 282, 298, 302, 304, 324, 354, 358, 434, 442], "ζ = 1/4*": [34, 47, 59, 87, 93, 103, 110, 137, 143, 159, 170, 183, 200, 200, 208, 208, 229, 231, 240, 247, 256, 256, 259, 262, 265, 268, 278, 284, 297, 303, 303, 321, 355, 357, 437, 442], "ζ = 1/2": [64, 64, 84, 84, 90, 90, 128, 128, 149, 149, 179, 179, 197, 197, 206, 206, 229, 229, 246, 246, 257, 257, 258, 258, 265, 265, 282, 282, 297, 297, 313, 313, 356, 356, 441, 441]}, "(0, ζ, 0)": {"ζ = 0": [0, 0, 0, 92, 97, 98, 109, 138, 141, 165, 171, 175, 197, 207, 207, 213, 231, 235, 239, 240, 255, 258, 259, 264, 266, 268, 277, 282, 298, 302, 304, 324, 354, 358, 434, 442], "ζ = 1/4*": [73, 80, 90, 102, 108, 112, 117, 128, 162, 170, 180, 183, 197, 207, 212, 213, 221, 224, 228, 244, 246, 253, 267, 269, 275, 276, 282, 284, 299, 302, 315, 317, 351, 356, 440, 443], "ζ = 1/2": [84, 87, 105, 116, 119, 122, 143, 144, 161, 185, 192, 194, 205, 206, 206, 207, 219, 221, 226, 238, 252, 257, 259, 266, 277, 279, 288, 289, 298, 298, 300, 333, 348, 353, 439, 454]}, "(0, 0, ζ)": {"ζ = 0": [0, 0, 0, 92, 97, 98, 109, 138, 141, 165, 171, 175, 197, 207, 207, 213, 231, 235, 239, 240, 255, 258, 259, 264, 266, 268, 277, 282, 298, 302, 304, 324, 354, 358, 434, 442], "ζ = 1/4*": [36, 49, 65, 83, 96, 103, 106, 136, 139, 161, 177, 178, 201, 206, 209, 211, 227, 233, 239, 239, 247, 253, 260, 264, 270, 274, 275, 288, 297, 302, 304, 326, 355, 358, 433, 442], "ζ = 1/2": [60, 66, 86, 91, 95, 109, 116, 119, 130, 159, 178, 188, 199, 205, 210, 212, 221, 233, 237, 241, 244, 255, 258, 261, 272, 275, 277, 292, 297, 303, 304, 328, 355, 358, 433, 442]}}, "density_of_states": {"bin_width_cm-1": 25, "percent_of_modes": [0, 0, 2, 7, 8, 5, 5, 7, 14, 9, 13, 10, 8, 2, 4, 0, 0, 5, 0]}, "mean_frequency_cm-1": 229, "mean_frequency_by_element_cm-1": {"La": 109, "Co": 205, "Al": 265}, "debye_temperature_of_the_mean_frequency_K": 439, "widest_gap_cm-1": 75, "branch_groups": [{"branches": 32, "range_cm-1": [0, 335], "kinetic_energy_percent": {"Al": 63, "La": 19, "Co": 18}}, {"branches": 2, "range_cm-1": [345, 358], "kinetic_energy_percent": {"Al": 99}}, {"branches": 2, "range_cm-1": [433, 454], "kinetic_energy_percent": {"Al": 88, "Co": 12}}], "zero_point_energy_meV_per_atom": 42.5, "vibrational_free_energy_meV_per_atom": {"50 K": 42, "100 K": 40, "200 K": 27, "298 K": 5, "600 K": -106, "1000 K": -311}, "vibrational_entropy_J_per_K_mol_atoms": {"50 K": 1.6, "100 K": 6.8, "200 K": 17.9, "298 K": 26.3, "600 K": 42.7, "1000 K": 55.2}, "isochoric_heat_capacity_J_per_K_mol_atoms": {"50 K": 4.0, "100 K": 11.7, "200 K": 19.7, "298 K": 22.3, "600 K": 24.2, "1000 K": 24.7}, "isochoric_specific_heat_at_298_K_J_per_g_K": 0.437, "mean_on_site_force_constant_N_per_m": {"La": 113, "Co": 163, "Al": 121}, "rms_displacement_along_one_axis_at_298_K_Å": {"La": 0.078, "Co": 0.069, "Al": 0.08}, "rms_displacement_along_one_axis_at_0_K_Å": {"La": 0.035, "Co": 0.04, "Al": 0.052}, "rms_displacement_by_axis_at_298_K_Å": {"La": {"a": 0.089, "b": 0.072, "c": 0.072}, "Co": {"a": 0.067, "b": 0.064, "c": 0.077}, "Al": {"a": 0.078, "b": 0.079, "c": 0.084}}}, "structure": {"cell": {"a": 7.663, "b": 4.037, "c": 7.017}, "sites": [["La", "2e", 0.25, 0, 0.3899], ["Co", "2e", 0.25, 0, 0.8208], ["Al", "2a", 0, 0, 0], ["Al", "2f", 0.25, 0.5, 0.0449], ["Al", "4j", 0.072, 0.5, 0.7142]], "relaxed_in": "r²SCAN", "starting_structure": "a measured one from the Crystallography Open Database"}, "ground_state": {"method": "r²SCAN", "program": "dft", "energy_above_hull_meV_per_atom": 0, "magnetic_order": "none"}, "notes_on_the_results": {"notes": ["The zone's boundary is listed only where a wave doubles the cell. The softest mode there has 51% of its kinetic energy on La, 38% on Al and 11% on Co, and moves the atoms mostly along a. Al moves furthest."]}, "run_times": {"this_property": ["r²SCAN single point, 78 runs: from 15 s (12 atoms, 512 k-points) to 4.5 min (48 atoms, 128 k-points) on 16 vCPUs, summing to 1.9 h.", "phonopy, phonon spectrum and thermal properties from given force constants (12 atoms): 2 s on 4 vCPUs (AMD EPYC).", "phonopy, phonon density of states from given force constants (12 atoms): 2 s on 4 vCPUs (AMD EPYC).", "phonopy, phonon dispersion from given force constants (12 atoms): 1 s on 4 vCPUs (AMD EPYC).", "Together these used 31 vCPU-hours."]}}